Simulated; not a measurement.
{"formula": "Cu2Se3O6", "space_group": "P-1", "property": "electric field gradients and quadrupole couplings", "method": {"name": "r²SCAN+rVV10", "program": "dft", "known_error": "In our tests on 74 crystals, none a known magnet or with a U, 83 quadrupole couplings lay typically 10% from the measured ones, but small ones can be far off, and in four salts with nearly degenerate d orbitals Fe's Mössbauer splittings were mostly 1.6 to 3 times too large."}, "notes": ["The gradients are for atoms at rest. Vzz is the tensor's principal value of largest size. A coupling is the size of eQVzz/h, for the isotope's tabulated quadrupole moment Q (Stone, IAEA, INDC(NDS)-0833, 2021). A site's number counts its element's sites in the structure's order.", "The gradients are those of the magnetic state, whose order, uneven filling of the orbitals or slight distortion can give a site a gradient or an asymmetry that the structure's symmetry forbids. Where it makes a site's atoms differ, the largest is given. An NQR line leaves out the hyperfine field of that order, which would split it.", "The remaining notes are on the crystal's structure and ground state.", "r²SCAN binds monovalent Cu in oxides too weakly against divalent Cu and the metal, by about 0.1 eV for each Cu atom in our test against measurement. So it makes Cu₂O unstable against CuO and Cu, though the real one is stable.", "Without a U, the gap in r²SCAN+rVV10 of a compound with moments on an open d shell can be several times too narrow.", "r²SCAN+rVV10 can choose the wrong magnetic order, or give one to a crystal that really has none."], "caution": "Some of these results are doubtful; see the notes after them.", "values": {"sites": {"Cu1": {"Vzz_1e21_V_per_m2": -2.63, "asymmetry": 0.76, "Vzz_axis": "at 48° to its shortest bond (to O)", "isotope": "63Cu", "quadrupole_coupling_size_MHz": 14.0, "highest_NQR_line_MHz": 7.64}, "Cu2": {"Vzz_1e21_V_per_m2": 8.25, "asymmetry": 0.75, "Vzz_axis": "towards a neighbouring O", "isotope": "63Cu", "quadrupole_coupling_size_MHz": 43.9, "highest_NQR_line_MHz": 23.9}, "Se1": {"Vzz_1e21_V_per_m2": -44.3, "asymmetry": 0.71}, "Se2": {"Vzz_1e21_V_per_m2": 28.8, "asymmetry": 0.89}, "Se3": {"Vzz_1e21_V_per_m2": -32.2, "asymmetry": 0.98}, "O1": {"Vzz_1e21_V_per_m2": 12.0, "asymmetry": 0.99, "isotope": "17O", "quadrupole_coupling_size_MHz": 7.45, "highest_NQR_line_MHz": 1.97}, "O2": {"Vzz_1e21_V_per_m2": 11.8, "asymmetry": 0.65, "isotope": "17O", "quadrupole_coupling_size_MHz": 7.32, "highest_NQR_line_MHz": 2.05}, "O3": {"Vzz_1e21_V_per_m2": 12.3, "asymmetry": 0.74, "isotope": "17O", "quadrupole_coupling_size_MHz": 7.62, "highest_NQR_line_MHz": 2.11}, "O4": {"Vzz_1e21_V_per_m2": 13.6, "asymmetry": 0.5, "isotope": "17O", "quadrupole_coupling_size_MHz": 8.44, "highest_NQR_line_MHz": 2.42}, "O5": {"Vzz_1e21_V_per_m2": 13.8, "asymmetry": 0.44, "isotope": "17O", "quadrupole_coupling_size_MHz": 8.51, "highest_NQR_line_MHz": 2.47}, "O6": {"Vzz_1e21_V_per_m2": 13.2, "asymmetry": 0.65, "isotope": "17O", "quadrupole_coupling_size_MHz": 8.16, "highest_NQR_line_MHz": 2.29}}}, "structure": {"cell": {"a": 5.773, "b": 6.412, "c": 9.527, "alpha": 90.26, "beta": 91.57, "gamma": 107.16}, "sites": [["Cu", "2i", 0.0631, 0.3251, 0.4084], ["Cu", "2i", 0.2957, 0.6055, 0.0315], ["Se", "2i", 0.0678, 0.9302, 0.8622], ["Se", "2i", 0.3885, 0.8243, 0.3489], ["Se", "2i", 0.3864, 0.4846, 0.6935], ["O", "2i", 0.0478, 0.6709, 0.9176], ["O", "2i", 0.132, 0.9306, 0.6883], ["O", "2i", 0.1536, 0.645, 0.4333], ["O", "2i", 0.2811, 0.8133, 0.1817], ["O", "2i", 0.3861, 0.3093, 0.3698], ["O", "2i", 0.449, 0.4897, 0.8725]], "relaxed_in": "r²SCAN+rVV10", "starting_structure": "a calculated one from the Alexandria database"}, "ground_state": {"method": "r²SCAN+rVV10", "program": "dft", "energy_above_hull_meV_per_atom": 137, "magnetic_order": "antiferromagnetic"}, "notes_on_the_results": {"notes": ["By Löwdin's projections, Cu1's d orbitals hold 9.50 electrons, and dxy + dx²−y² − (dxz + dyz)/2 − dz² is −0.22, with z along the axis of Vzz; Cu2's d orbitals hold 9.37 electrons, and dxy + dx²−y² − (dxz + dyz)/2 − dz² is +0.36, with z along the axis of Vzz. These counts move charge from anions to cations, so they compare only between sites with like neighbours, and to about 0.03 electron. A positive imbalance makes Vzz more positive, but uneven p orbitals, which aren't counted, often outweigh it.", "Where the asymmetry is near 1, Vzz's sign and axis say little."]}, "run_times": {"this_property": ["r²SCAN+rVV10 single point with electric field gradients (44 atoms, 60 k-points, spin-polarised): 3.7 min on 16 vCPUs (AMD EPYC).", "r²SCAN+rVV10 single point (44 atoms, 60 k-points, spin-polarised): 4.2 min on 16 vCPUs (AMD EPYC).", "Together these used 2.1 vCPU-hours."]}}